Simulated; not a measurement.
{"formula": "BaMn2Sb2", "space_group": "I4/mmm", "property": "relaxed structure and ground state", "method": {"name": "r²SCANh", "program": "dft", "in_general": "The crystal is relaxed with density functional theory in a plane-wave PAW code, using r²SCANh, a hybrid of r²SCAN with a tenth of exact exchange, with spin. DFT starts from a learned potential's guess (PET-MAD or PET-OMat) where that lies near the starting structure, and from the starting structure too where the guess goes far. A few collinear magnetic orders are tried wherever a moment survives, and the relaxation keeps the starting symmetry unless such an order lowers it. All this is at 0 K, for perfectly ordered crystals, without zero-point energy, spin–orbit coupling, a Hubbard U or long-range dispersion forces. Here r²SCAN relaxes each crystal first and searches its magnetic orders. r²SCANh then relaxes it again on a coarser k-mesh, and its energy is corrected to the usual mesh by the change that r²SCAN shows between the two. That leaves an error of about 2 meV per atom in an insulator, and up to 20 in a metal. Where both functionals give a crystal no moments and a gap of over 0.15 eV, and r²SCAN shows that the coarser mesh displaces its structure, that is corrected in the same way."}, "values": {"volume_Å3_per_atom": 28.75, "density_g_per_cm3": 5.67, "formation_energy_eV_per_atom": -0.832, "band_gap_eV": 1.01, "least_direct_gap_eV": 1.29, "magnetic_order": "antiferromagnetic", "net_spin_moment_μB_per_formula_unit": 0.0, "largest_atomic_spin_moment_μB": 4.35}, "structure": {"cell": {"a": 4.452, "c": 14.504}, "sites": [["Ba", "2a", 0, 0, 0], ["Mn", "4d", 0, 0.5, 0.25], ["Sb", "4e", 0, 0, 0.3644]], "relaxed_in": "r²SCANh", "starting_structure": "a calculated one from the Materials Project", "before_relaxation": {"space_group": "I4/mmm", "cell": {"a": 4.53, "c": 12.944}, "sites": [["Ba", "2a", 0, 0, 0], ["Mn", "4d", 0, 0.5, 0.25], ["Sb", "4e", 0, 0, 0.3638]]}}, "notes_on_the_results": {"notes": ["Relaxed BaMn₂Sb₂: space group I4/mmm, 5 atoms in the primitive cell, 28.75 Å³ per atom, 5.67 g/cm³", "Neighbours: Ba has 8 Sb at 3.71 Å. Mn has 4 Sb at 2.78 Å and 4 Mn at 3.15 Å. Sb has 4 Mn at 2.78 Å and 4 Ba at 3.71 Å. The shortest Sb–Sb distance is 3.93 Å.", "Formation energy: −0.832 eV per atom, from bcc Ba (space group Im-3m), antiferromagnetic δ-Mn (space group Im-3m, not its usual form) and rhombohedral Sb (space group R-3m).", "Magnetism: antiferromagnetic, with no net moment. Spins are opposed in all of the Mn–Mn pairs at 3.15 Å and in none at 4.45 Å. The spins form alternating (101) layers, 2.1 Å apart. The moments within atomic spheres, whose radii are about 0.4 of each atom's shortest bond and so grow with it, are Mn ±4.35 μB. r²SCAN searched the magnetic orders from 12 collinear starts, and its best with opposed spins was then relaxed in r²SCANh, as were parallel spins. In r²SCANh it lies 268 meV per Mn below them, give or take 50 on these k-meshes. So that difference isn't given as the energy between orders. In r²SCAN itself, the best order with opposed spins lies 307 meV per Mn below parallel spins. The parallel state has little or no gap there.", "r²SCAN had relaxed the crystal to 28.17 Å³ per atom.", "Band gap (r²SCANh): 1.01 eV, indirect, from a point near k = (0.05, 0.05, 0) to a point near k = (0, 0, 0.67). The least direct gap is 1.29 eV, at Γ. On this structure r²SCAN's gap is 0.57 eV, and its least direct gap is 0.82 eV. Here k is in the reciprocal axes of the conventional cell."]}, "run_times": {"this_calculation": ["r²SCAN single point, 22 runs (spin-polarised): from 6 s (5 atoms, 75 k-points) to 26 s (5 atoms, 800 k-points) on 4 vCPUs, summing to 4.3 min.", "r²SCAN single point (10 atoms, 144 k-points, spin-polarised, light settings): 5 s on 16 vCPUs (AMD EPYC).", "r²SCAN relaxation, 2 runs (5 atoms, spin-polarised): 26 s (147 k-points, 6 steps) and 28 s (256 k-points, 7 steps) on 4 vCPUs (Intel Xeon).", "r²SCAN relaxation (5 atoms, 288 k-points, spin-polarised, 4 steps): 9 s on 16 vCPUs (Intel Xeon).", "r²SCANh single point, 2 runs (5 atoms, 75 k-points, spin-polarised): 14 to 38 s each on 16 vCPUs.", "r²SCANh single point, 4 runs (5 atoms, 75 k-points, spin-polarised): 58 s to 2.0 min each on 16 vCPUs, summing to 5.4 min.", "r²SCANh relaxation (5 atoms, 75 k-points, spin-polarised, 5 steps): 47 s on 16 vCPUs (AMD EPYC).", "r²SCANh relaxation (5 atoms, 75 k-points, spin-polarised, 5 steps): 3.0 min on 16 vCPUs (AMD EPYC).", "r²SCAN single point with band energies, 4 runs (5 atoms, 288 k-points, spin-polarised): from 15 s (bands at 17 k-points) to 25 s (bands at 87 k-points) on 4 vCPUs (Intel Xeon), summing to 80 s.", "r²SCANh single point with band energies (5 atoms, 75 k-points, bands at 6 k-points, spin-polarised): 31 s on 16 vCPUs (AMD EPYC).", "Together these used 3.3 vCPU-hours."]}}